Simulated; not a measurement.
{"formula": "Rh3Ge2", "space_group": "Cmcm", "property": "optical response and colour of a metal", "method": {"name": "r²SCAN", "program": "dft", "known_error": "In our tests on 21 metals, its reflectance near 633 nm missed the measured one by 4 percentage points in the median, but by 19 to 28 in copper, TiN and AuAl₂, and in an earlier test by 38 in VN."}, "notes": ["The spectrum is that of independent particles, without local fields or spin–orbit coupling. The free electrons' damping isn't calculated, but taken as 0.1 eV. The transitions between bands are smeared by 0.1 eV, and their lifetimes, which would smooth peaks and dips, are left out.", "A reflectance is a flat surface's at normal incidence, and the colour is that of its mirror reflection in daylight. They and ε are means over polarisations. The film is free-standing and has that mean ε, and the sunlight is AM1.5G. The sphere is far smaller than the wavelength, and a value for a range is a mean over photon energy.", "The lowest plasmon is taken as the first energy at which ε₁ rises through zero with an ε₂ under 2, or under 5 if that zero is sharp. The strongest peak of energy loss can lie far higher. Over 8 eV ε₁ often grazes zero, so the plasmon can be many eV wide, and another zero could have counted. Its energy hasn't been tested against measurement."], "structure": {"cell": {"a": 2.998, "b": 12.594, "c": 7.733}, "sites": [["Rh", "4c", 0, 0.4633, 0.25], ["Rh", "8f", 0, 0.3429, 0.561], ["Ge", "4a", 0, 0, 0], ["Ge", "4c", 0, 0.2679, 0.25]], "relaxed_in": "r²SCAN", "starting_structure": "a calculated one from the Open Quantum Materials Database"}, "values": {"unscreened_plasma_energy_of_free_electrons_eV": 3.36, "least_unscreened_plasma_energy_over_polarisations_eV": 2.37, "polarisation_of_plasmon_and_onset": "along a", "lowest_plasmon_eV": 21.29, "interband_onset_eV": null, "reflectance_percent": {"450 nm": 49, "550 nm": 52, "633 nm": 52, "650 nm": 52}, "permittivity_at_633_nm": {"ε1": 4.0, "ε2": 22}, "interband_ε2": {"0.5 eV": 46, "0.75 eV": 39, "1 eV": 34, "1.25 eV": 31, "1.5 eV": 26, "2 eV": 21, "3 eV": 15, "5 eV": 8.7}, "colour_CIELAB": {"L*": 77, "a*": -1, "b*": 3, "C*": 3}, "sunlight_absorbed_by_an_opaque_piece_percent": 44, "daylight_through_a_10_nm_film_percent": 22, "width_of_hyperbolic_range_eV": 0.0, "absorption_of_a_small_sphere_in_water_um2_per_um3": {"400 to 700 nm": 14, "700 to 1350 nm": 5.0}, "mean_interband_ε2_from_800_to_2500_nm": 35}, "ground_state": {"method": "r²SCAN", "program": "dft", "energy_above_hull_meV_per_atom": 34, "magnetic_order": "none"}, "notes_on_the_results": {"notes": ["The free electrons' plasma energy is 3.36 eV (4.5 along a, 2.4 along b and 2.8 along c). The plasmon is given for light polarised along a, where the crystal conducts best. That polarisation's ε₁ first rises through zero at 1.77 eV, but with an ε₂ of 15 that is too damped to count as a plasmon. The lowest zero that is sharp, or has little loss, is the plasmon at 21.29 eV.", "For light polarised along a, the ε₂ of the transitions between bands is already over 1 at 0.3 eV, the lowest energy that is looked at, so no onset is given. A clear window, in which it stays under 1 just above the plasmon, is looked for only where the plasmon lies under 5 eV.", "At 633 nm, depending on the polarisation, it reflects 49% along a, 51% along b and 57% along c, a contrast of 8 points.", "The absorption of a small sphere of it in water has no strong, clear peak between 0.5 and 5 eV, but rises to 51 μm² per μm³ by 5 eV. The sphere's plasmon needs ε₁ near −3.5 and a small ε₂.", "From 3.11 eV to 6.56 eV, ε₁ is negative for one polarisation and positive for another, and that is the widest of several such stretches. But to count as hyperbolic it has to be larger in size than ε₂ in both, and no such range is 0.05 eV wide. Within that stretch it comes nearest at 4.62 eV, where ε is 2.8 + 8.8i along a, 0.35 + 10i along b and −3.3 + 11i along c.", "The remaining notes are on the crystal's structure and ground state.", "The crystal lies 34 meV per atom above another structure of this formula, one built by analogy with a form of Rh₃Si₂, in space group P-3m1."]}, "run_times": {"this_property": ["r²SCAN single point with independent-particle optics (10 atoms, 450 k-points, 225-point k-mesh for the optics, 157 bands, k·p interpolation between the k-points): 3.4 min on 4 vCPUs (Intel Xeon)."]}}